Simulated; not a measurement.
{"formula": "Sr2AgCl6", "space_group": "P2_1/c", "property": "orbital make-up of the electronic states", "method": {"name": "r²SCAN+rVV10, with Löwdin's projections of the states", "program": "our DFT code", "known_error": "In our tests on 61 crystals, our DFT code and VASP agreed within 0.05 eV on a centre and 1 point on a share nine times in ten, but another choice of orbitals often changes a share by 10 to 60% of itself, and typically moves a centre by 0.1 eV, or by 0.3 for an early metal's d and 0.7 for a metal's p."}, "notes": ["Our DFT code projects the states on free atoms' orbitals, made orthogonal by Löwdin's method, and our own script averages over energy, so counts and shares are approximate.", "A shell's centre is the mean energy of the middle 80% of its filled states, over all its element's atoms, and its marks are the means around their 10% and 90% points. Its count includes its share of the bonds, so a formally empty shell has one too.", "Energies are from the valence-band top, and states are counted down to −12 eV, or −17 for Cl 3p. A shell may have gaps between its marks, so its centre is a mean and needn't be a level. Weight in a distant band can pull a mark far out, and the centre too.", "The shares of the highest filled and the lowest empty state are means over any states that are degenerate with them. Those within 0.3 eV can differ, since a flatter band nearby can outweigh that state.", "The rest of the states lies in shells that aren't named, such as most elements' outer s, or in no orbital, as between the atoms. Most metals' empty p shells aren't projected on, so their neighbours' counts and shares take in part of that weight.", "The empty d shell of Sr is projected on for the shares, and not for the counts.", "The d shell of Sr is wide enough to take in part of the neighbours' states, so its weight in the filled states can be too high.", "The remaining notes are on the crystal's structure and ground state.", "Without a U, the gap in r²SCAN+rVV10 of a compound with moments on an open d shell can be several times too narrow.", "r²SCAN+rVV10 can choose the wrong magnetic order, or give one to a crystal that really has none."], "caution": "The crystal's structure or ground state is in some doubt; see the notes after the results.", "structure": {"cell": {"a": 6.32, "b": 7.904, "c": 11.027, "beta": 124.39}, "sites": [["Ag", "2a", 0, 0, 0], ["Sr", "4e", 0.2894, 0.1192, 0.7402], ["Cl", "4e", 0.1404, 0.0284, 0.2556], ["Cl", "4e", 0.224, 0.6737, 0.0586], ["Cl", "4e", 0.3884, 0.161, 0.0538]], "relaxed_in": "r²SCAN+rVV10", "starting_structure": "a calculated one from the Alexandria database"}, "values": {"filled_shells": {"Ag 4d": {"electrons_per_atom": 9.5, "centre_eV": -3.31, "lower_mark_eV": -4.6, "upper_mark_eV": -1.1}, "Cl 3p": {"electrons_per_atom": 5.7, "centre_eV": -2.13, "lower_mark_eV": -3.8, "upper_mark_eV": -0.9}}, "shares_within_0.3_eV_of_the_valence_band_top_percent": {"Cl 3p": 72, "Ag 4d": 25, "Sr 4d": 1, "the rest": 1}, "shares_within_0.3_eV_of_the_conduction_band_bottom_percent": {"Cl 3p": 63, "Ag 4d": 34, "Sr 4d": 1, "the rest": 2}, "shares_of_the_highest_filled_state_percent": {"Cl 3p": 73, "Ag 4d": 25, "Sr 4d": 1, "the rest": 1}, "shares_of_the_lowest_empty_state_percent": {"Cl 3p": 61, "Ag 4d": 36, "Sr 4d": 1, "the rest": 2}, "other_spins_edge_below_the_valence_band_top_eV": 0.17, "other_spins_edge_above_the_conduction_band_bottom_eV": 4.48, "top_and_bottom_have_opposite_spins": true}, "ground_state": {"method": "r²SCAN+rVV10", "program": "our DFT code", "energy_above_hull_meV_per_atom": 14, "magnetic_order": "ferromagnetic", "kind_of_order_is_decided_in_this_method": false}, "notes_on_the_results": {"notes": ["The remaining notes are on the crystal's structure and ground state.", "The magnetic order is undecided, since the lowest states are too close to rank with confidence.", "The gap depends on the order: in r²SCAN+rVV10 and on the same k-points, another state, with opposed spins and no net moment, has a gap that is 0.07 eV wider."]}, "run_times": {"this_property": ["Our DFT code, r²SCAN+rVV10 single point with density of states, 2 runs (18 atoms, 80 k-points, 378-point k-mesh for the density of states, spin-polarised): 2.4 to 2.9 min each on 16 vCPUs (Intel Xeon).", "Of these, the runs added for the analysis of the shells (methods run: r²SCAN+rVV10) used 47 vCPU-minutes.", "Of these, the runs added for the analysis of the band edges (methods run: r²SCAN+rVV10) used 38 vCPU-minutes.", "A calculation may also rest on runs that weren't added for it."]}}